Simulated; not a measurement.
{"formula": "NaAg2Bi3S6", "space_group": "C2/m", "property": "band gap", "method": {"name": "HSE06, without phonons or spin–orbit coupling, but for the values that name the coupling", "program": "dft", "known_error": "In our tests on 56 compounds of Tl, Pb or Bi, HSE06 without spin–orbit coupling missed the measured gap by 0.5 eV on average, and was usually too wide."}, "notes": ["HSE06's band edges were sought on its k-mesh, at points where the ground state's bands lie at or near their edges, and where its own levels pointed to a narrower gap. So a place that symmetry doesn't fix is usually taken from those bands, and is only rough.", "The change that spin–orbit coupling makes to the gap is from HSE06 made self-consistent with it.", "In our tests on 16 gaps under 4 eV, HSE06 with the coupling was 0.2 eV narrower than measured on average, and it can be 1 eV narrower in an ionic crystal.", "Coordinates of k are in the reciprocal axes of the conventional cell."], "structure": {"cell": {"a": 17.39, "b": 4.029, "c": 7.986, "beta": 102.53}, "sites": [["Na", "2a", 0, 0, 0], ["Ag", "4i", 0.3352, 0, 0.6709], ["Bi", "2c", 0, 0, 0.5], ["Bi", "4i", 0.3323, 0, 0.1701], ["S", "4i", 0.1685, 0, 0.0856], ["S", "4i", 0.1688, 0, 0.5803], ["S", "4i", 0.4987, 0, 0.7455]], "relaxed_in": "r²SCAN", "starting_structure": "a calculated one from the Alexandria database"}, "values": {"band_gap_eV": 1.35, "gap_type": "indirect", "valence_top_at": "near k = (1, 0.22, −0.5)", "conduction_bottom_at": "zone-boundary point k = (1, 0, −0.5)", "least_direct_gap_eV": 1.94, "least_direct_gap_at": "near k = (0.5, 0, 0.36)", "band_gap_with_spin_orbit_eV": 0.88, "least_direct_gap_with_spin_orbit_eV": 1.5}, "ground_state": {"method": "r²SCAN", "program": "dft", "energy_above_hull_meV_per_atom": 11, "band_gap_eV": 1.01, "band_gap_with_spin_orbit_eV": 0.59, "magnetic_order": "none"}, "run_times": {"this_property": ["HSE06 single point with band energies, 2 runs (12 atoms): 18 s (15 k-points, bands at 3 k-points) and 45 s (64 k-points, bands at 11 k-points) on 16 vCPUs (Intel Xeon).", "HSE06+SOC single point with band energies (12 atoms, 15 k-points, bands at 3 k-points): 2.0 min on 16 vCPUs (Intel Xeon).", "Together these used 49 vCPU-minutes."]}}